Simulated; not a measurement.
{"formula": "ScZrCoRu", "space_group": "P4mm", "property": "orbital make-up of the electronic states", "method": {"name": "r²SCAN, with Löwdin's projections of the states", "program": "our DFT code", "known_error": "In our tests on 61 crystals, our DFT code and VASP agreed within 0.05 eV on a centre and 1 point on a share nine times in ten, but another choice of orbitals often changes a share by 10 to 60% of itself, and typically moves a centre by 0.1 eV, or by 0.3 for an early metal's d and 0.7 for a metal's p."}, "notes": ["Our DFT code projects the states on free atoms' orbitals, made orthogonal by Löwdin's method, and our own script averages over energy, so counts and shares are approximate.", "A shell's centre is the mean energy of the middle 80% of its filled states, over all its element's atoms, and its marks are the means around their 10% and 90% points. Its count includes its share of the bonds, so a formally empty shell has one too.", "Energies are from the Fermi level, and states are counted down to −12 eV, or −17 for Sc 3d and Zr 4d. A shell may have gaps between its marks, so its centre is a mean and needn't be a level. Weight in a distant band can pull a mark far out, and the centre too.", "Densities of states are of both spins, and are converged to about 5%, except beside narrow peaks and in dips. Those at the Fermi level are averaged over about 0.1 eV, so beside a steep edge they take in its tail.", "The rest of the states lies in shells that aren't named, such as most elements' outer s, or in no orbital, as between the atoms. Most metals' empty p shells aren't projected on, so their neighbours' counts and shares take in part of that weight.", "The d shell of Sc is wide enough to take in part of the neighbours' states, so its weight in the filled states and at the Fermi level can be too high.", "The remaining notes are on the crystal's structure and ground state.", "r²SCAN puts the magnetic metals Cr, Fe and Co too low in energy beside many of their compounds, so one that has been made can seem unstable, most of all where that element is among its competing phases.", "r²SCAN can give a metal moments that are too large, or that the real one lacks, and can choose the wrong order."], "structure": {"cell": {"a": 3.21, "c": 6.405}, "sites": [["Sc", "1a", 0, 0, 0], ["Zr", "1a", 0, 0, 0.497], ["Co", "1b", 0.5, 0.5, 0.2531], ["Ru", "1b", 0.5, 0.5, 0.7443]], "relaxed_in": "r²SCAN", "starting_structure": "a calculated one from the Alexandria database"}, "values": {"filled_shells": {"Sc 3d": {"electrons_per_atom": 1.8, "centre_eV": -2.02, "lower_mark_eV": -3.7, "upper_mark_eV": -0.7}, "Zr 4d": {"electrons_per_atom": 3.1, "centre_eV": -2.56, "lower_mark_eV": -4.0, "upper_mark_eV": -0.9}, "Co 3d": {"electrons_per_atom": 7.8, "centre_eV": -2.04, "lower_mark_eV": -3.3, "upper_mark_eV": -1.0}, "Ru 4d": {"electrons_per_atom": 7.5, "centre_eV": -2.34, "lower_mark_eV": -3.7, "upper_mark_eV": -1.1}}, "states_at_the_fermi_level_per_eV_per_atom": 0.36, "mean_states_per_eV_per_atom_in_ranges_from_the_fermi_level": {"−1.5 to 0 eV": 1.01, "−0.3 to 0 eV": 0.34, "0 to 0.3 eV": 0.42, "0 to 1.5 eV": 0.64}, "shares_at_the_fermi_level_percent": {"Sc 3d": 21, "Zr 4d": 19, "Ru 4d": 16, "Co 3d": 13, "the rest": 31}, "states_at_the_fermi_level_per_eV_per_atom_of_its_element": {"Sc 3d": 0.3, "Zr 4d": 0.27, "Co 3d": 0.18, "Ru 4d": 0.23}}, "ground_state": {"method": "r²SCAN", "program": "our DFT code", "energy_above_hull_meV_per_atom": 13, "magnetic_order": "ferromagnetic"}, "notes_on_the_results": {"notes": ["Within 1.5 eV of the Fermi level the density of states, per eV and atom and averaged over about 0.1 eV, is highest (2.32) at −1.30 eV. It stays above half of that from −2.63 to −0.88 eV, which reaches beyond those 1.5 eV. Within 1.5 eV of the Fermi level it is lowest (0.31) at −0.35 eV."]}, "run_times": {"this_property": ["Our DFT code, r²SCAN single point with density of states (4 atoms, 726 k-points, 4,000-point k-mesh for the density of states, spin-polarised): 58 s on 4 vCPUs (AMD EPYC)."]}}